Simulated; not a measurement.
{"formula": "BiCd2PaO6", "space_group": "R3", "property": "spin–orbit splittings at the band edges", "method": {"name": "r²SCAN with spin–orbit coupling", "program": "dft", "known_error": "In our tests on 11 semiconductors with no atom heavier than tellurium, r²SCAN's split-off energies were typically 5% under the measured ones (in Carrier and Wei, arXiv:cond-mat/0403409), while its gaps are usually too narrow, and its spin splittings have had only one test against measurement (Sakano et al., arXiv:1205.3005)."}, "notes": ["The bands, and so the gap, were made self-consistent with spin–orbit coupling, with no atom moved.", "Coordinates of k are in the reciprocal axes of the conventional cell.", "The remaining notes are on the crystal's structure and ground state.", "Few compounds of Pa have been made, so a missing competing phase is likelier than usual.", "Where empty 5f levels set the gap, that in r²SCAN can be far narrower than a hybrid functional's, and we haven't tested it against measurement.", "With spin–orbit coupling a gap in r²SCAN is usually too narrow, so it needn't be nearer the real one than the gap without."], "structure": {"cell": {"a": 5.826, "c": 15.336}, "sites": [["Bi", "3a", 0, 0, 0], ["Cd", "3a", 0, 0, 0.2175], ["Cd", "3a", 0, 0, 0.7202], ["Pa", "3a", 0, 0, 0.5041], ["O", "9b", 0.0012, 0.2857, 0.5975], ["O", "9b", 0.0139, 0.6442, 0.7684]], "relaxed_in": "r²SCAN", "starting_structure": "a calculated one from the Alexandria database"}, "values": {"r²SCAN_gap_without_the_coupling_eV": 2.71, "r²SCAN_gap_with_the_coupling_eV": 2.53, "valence_top_at": "near k = (0.46, 0, 0.46)", "conduction_bottom_at": "near k = (0, 0, 0.94)", "valence_spin_splitting_meV": 23, "valence_spin_splitting_coefficient_α_eV_Å": 0.24, "conduction_spin_splitting_meV": 36}, "ground_state": {"method": "r²SCAN", "program": "dft", "energy_above_hull_meV_per_atom": 71, "magnetic_order": "none"}, "notes_on_the_results": {"notes": ["Without the coupling, neither edge is a threefold level that lies clear of the other bands, so no split-off energy is given.", "Spins at the valence edge: the band's two branches lie 23 meV apart. The edge lies 0.055 Å⁻¹ from the zone-boundary point k = (0.5, 0, 0.5), where time reversal makes them meet, and 7.6 meV higher than the band there. Near that point they part by 2αk, with a linear coefficient α of 0.24 eV Å roughly along [1 1 0], 0.16 roughly along [3 −2 2], and next to nothing at right angles to both. The spins mix Rashba's pattern with a radial one. Their component along any one axis makes up at most 70% of their squared length, with each direction of k weighted by its splitting squared. The points that are equivalent to it, or nearly, have other axes, and over them all the share is 36%. Rashba's pattern makes up 27% of the spins' squared length, with the same weights.", "Spins at the conduction edge: the band's two branches lie 36 meV apart, with their spins along [0 0 1]. The edge is a valley away from the k-points at which time reversal makes them meet, so it has no linear coefficient. Of such points the band comes nearest to the edge at Γ, 58 meV higher, near which its branches part by 2αk, with α of 0.24 eV Å along [0 0 1] and 0.09 across it."]}, "run_times": {"this_property": ["r²SCAN+SOC single point with band energies (10 atoms, 4×4×4 k-mesh, with a search for the band edges over many further k-points): 9 s on 16 vCPUs (AMD EPYC)."]}}